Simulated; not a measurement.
{"material": "amorphous SiO₂/largely crystalline HfO₂ with an oxide layer of 75% Ba and 25% Dy", "family": "dipole layers between amorphous silica and largely crystalline hafnia", "design": {"dopant": "Ba", "codopant": "Dy", "share": 25}, "added_cations_1e14_per_cm2": {"Ba": 5.44, "Dy": 1.81}, "method": "Learned potentials made this structure. NEP89 quenched the two films, and PET-MAD relaxed them, and then, with every mass set to 25 u, melted the middle of the stack at 5000 K, held it at 3200 K for 4.5 ps, cooled it to 1400 K in 9 ps and then to 100 K, and relaxed it. r²SCAN in our DFT code at 500 eV (PAW, Γ point, dipole correction) then relaxed it for up to 12 steps, towards 0.12 eV/Å. Atoms tagged 0 stayed where the potentials put them, and those tagged 2 moved as one body. The undoped stacks' and crystalline oxides' values were calculated beforehand in our DFT code, with the same PAW files. A threshold shift is the vacuum step of a blank, which is the same stack with a layer of HfO₂, less this stack's. The learned potential is poor for open 4f shells, so it melted Y in place of Dy, and only the DFT relaxation tells the two apart. There Dy is trivalent, with its 4f electrons held in the core, so their levels are left out of the gap.", "check_against_measurements": "This method missed its check: for six elements, differences between mean shifts were 0.32 V off, where 0.25 was allowed and predicting no change gives 0.44. That supports a large change's direction, and not its size. The other quantities are unchecked. No measured shift was compared for Ba. Measured with Dy alone, in other stacks: about −0.25 V from a 1 nm cap, of which an unknown share reached the interface (Van Elshocht et al., Journal of Vacuum Science and Technology B 27, 209, 2009).", "limits": "There is no silicon channel, gate metal or fixed charge, and the layer was put at the interface by hand. The potentials have no explicit long-range electrostatics. PET-MAD's energies favour large dipoles more than r²SCAN's do, so it probably exaggerates differences between layers. The slab's free faces can set its gap. The melt's height is fixed by an assumed volume for each oxide, which the added thickness mostly repeats.", "note": "This is one small glass. Its step scatters from glass to glass by 0.6 to 1.2 V, depending on the layer, so only the mean of many is a prediction. A state's shares are as our DFT code divides it among the atoms, and another division would give other shares.", "caution": "Some of these results are doubtful; see the notes after them.", "zero_of_the_shifts": "The blank only adds HfO₂ to HfO₂, which should shift nothing, yet its vacuum step lies 0.26 ± 0.05 V from that of the stack with no layer, for an unknown cause. So the zero of these shifts is unsure by about that much, and those from the blank were mostly more negative than the measured ones.", "threshold_shift_of_all_cells_V": {"mean": -1.202, "standard_error": 0.08, "cells": 128, "mean_from_the_stack_with_no_layer": -0.937}, "r2SCAN": {"vacuum_step_hafnia_less_silica_eV": -0.1, "slab_gap_eV": 3.8, "highest_filled_state_shares": {"O": 0.95, "Si": 0.04, "Hf": 0.0, "Ba": 0.01, "Dy": 0.0}, "lowest_empty_state_shares": {"O": 0.65, "Si": 0.26, "Hf": 0.01, "Ba": 0.07, "Dy": 0.01}, "threshold_shift_V": -1.828, "largest_force_left_eV_per_angstrom": 0.606, "dopants": {"Ba": {"effective_coordination_number": 5.66, "oxygen_bond_angstrom": 2.707, "share_of_its_oxygens_on_Si": 0.56, "share_of_its_oxygens_on_Hf": 0.4}, "Dy": {"effective_coordination_number": 5.0, "oxygen_bond_angstrom": 2.26, "share_of_its_oxygens_on_Si": 0.3, "share_of_its_oxygens_on_Hf": 0.6}}, "Si_O_Si_bridges": 44, "oxygens_on_one_Si": 8, "O_O_bonds": 0}, "structure_from_the_learned_potentials": {"cell_angstrom": [10.5, 10.5, 30.0], "elements": "O O O O Si O O Si Si Si O O Si O O O O Si Si O O O O O Si Si O Si O O O O O Si Si Si O Si Si Si Si O O O O O O Si O O O O O O O O O O Si Si Si O O Si O O Si O O O Si O O O O O Hf O O Hf O O O O Hf O O O O O O O Hf O Hf O Hf O O Hf O O Hf Hf Hf Hf O Hf Hf O O Hf O O Hf O O O O O O Hf Hf O Hf O O O O O Hf Hf Hf O O Hf O Hf O O Hf O O O Ba Ba O Dy Ba Ba O O O O O O O O Ba Ba Dy", "tags": "10110100000110001001000101100101011111111000110110010101111011101001000121111222212212211111221112221112111221121212212121112112121222221221122211111111111111111", "positions_angstrom": [[4.659, 5.312, 10.285], [8.428, 9.501, 7.608], [1.045, 2.882, 9.895], [3.916, 7.829, 11.375], [6.46, 1.243, 6.131], [8.584, 9.326, 14.712], [7.334, 5.438, 5.848], [0.918, 10.482, 6.645], [5.293, 10.36, 8.376], [8.407, 6.592, 6.306], [3.147, 2.494, 6.214], [8.205, 4.791, 13.515], [7.113, 8.878, 14.088], [2.041, 4.934, 6.184], [6.105, 4.55, 8.098], [6.341, 0.931, 7.724], [4.795, 9.976, 9.91], [0.314, 2.493, 8.458], [7.405, 8.448, 8.303], [2.17, 9.899, 10.34], [0.814, 1.424, 7.368], [8.409, 8.034, 5.476], [5.873, 8.886, 7.914], [6.977, 8.692, 12.456], [0.693, 5.272, 7.052], [2.079, 4.892, 13.512], [3.493, 5.525, 12.714], [3.574, 0.929, 6.259], [9.287, 2.164, 8.851], [5.291, 2.736, 9.919], [3.861, 0.274, 7.735], [5.719, 1.682, 12.38], [2.281, 0.068, 5.747], [0.772, 9.531, 9.473], [3.553, 8.96, 10.18], [3.64, 6.16, 11.222], [7.628, 6.301, 11.367], [1.708, 7.022, 9.46], [9.112, 1.328, 10.235], [8.194, 4.885, 11.927], [5.157, 0.955, 13.773], [7.872, 6.982, 7.799], [10.147, 10.115, 5.697], [5.003, 0.852, 5.461], [5.267, 2.047, 14.963], [0.535, 8.016, 9.937], [0.218, 3.897, 7.717], [6.406, 2.331, 11.078], [1.278, 3.92, 12.414], [9.927, 5.966, 6.281], [1.153, 6.205, 8.28], [9.435, 8.206, 11.95], [7.592, 0.254, 5.471], [2.646, 3.948, 14.663], [3.555, 4.084, 8.225], [7.529, 1.229, 10.538], [3.052, 7.891, 9.035], [7.125, 3.725, 11.414], [0.254, 3.422, 11.265], [6.264, 4.364, 6.466], [7.985, 7.911, 11.415], [10.066, 10.491, 9.996], [9.612, 4.556, 11.117], [4.898, 4.13, 9.138], [9.867, 2.013, 11.555], [6.743, 2.852, 6.016], [3.355, 4.049, 6.599], [2.133, 6.031, 10.648], [0.94, 9.397, 7.849], [4.732, 4.597, 5.911], [8.635, 9.6, 5.998], [7.587, 8.488, 9.906], [4.55, 9.522, 22.723], [8.888, 9.5, 18.971], [10.335, 7.576, 17.293], [6.779, 4.154, 16.622], [9.609, 4.305, 18.862], [7.319, 0.776, 24.483], [2.021, 9.52, 22.517], [0.779, 2.522, 24.106], [7.319, 7.778, 24.495], [8.331, 6.022, 18.767], [7.319, 4.271, 24.489], [4.876, 4.276, 24.532], [4.682, 0.689, 19.211], [4.876, 7.77, 24.534], [4.554, 2.524, 22.718], [8.411, 7.723, 20.858], [8.505, 0.845, 20.838], [0.935, 0.487, 20.117], [2.848, 4.26, 20.784], [0.357, 2.848, 19.543], [6.024, 2.523, 24.112], [9.798, 9.522, 22.726], [5.406, 4.228, 18.007], [6.153, 10.234, 14.316], [7.089, 2.601, 20.398], [4.877, 0.775, 24.534], [7.27, 6.031, 22.534], [6.023, 9.522, 24.115], [0.841, 8.064, 20.187], [3.278, 7.718, 20.907], [9.76, 0.99, 19.18], [0.774, 6.023, 24.108], [2.132, 2.393, 20.279], [2.201, 9.466, 20.444], [2.815, 6.342, 18.671], [3.436, 7.772, 23.003], [6.018, 6.023, 24.115], [3.128, 1.968, 18.637], [8.425, 4.24, 20.859], [8.683, 7.774, 23.017], [1.326, 9.809, 15.078], [7.269, 9.524, 22.53], [6.936, 6.123, 20.294], [4.553, 6.024, 22.715], [10.131, 4.276, 24.536], [5.705, 6.184, 18.486], [2.072, 7.776, 24.481], [6.079, 9.904, 18.492], [9.799, 6.026, 22.722], [2.004, 6.118, 20.444], [7.168, 9.532, 20.269], [0.178, 5.699, 19.844], [3.439, 4.274, 23.0], [6.526, 7.575, 14.807], [3.74, 7.428, 16.584], [2.026, 2.525, 22.517], [6.002, 0.775, 20.716], [2.072, 4.269, 24.474], [4.326, 7.649, 18.417], [3.441, 0.773, 23.0], [8.687, 4.275, 23.015], [10.132, 0.774, 24.535], [9.802, 2.526, 22.722], [0.778, 9.52, 24.107], [3.35, 0.751, 20.912], [8.689, 0.774, 23.012], [2.072, 0.77, 24.471], [3.408, 9.52, 18.82], [9.706, 7.56, 19.182], [2.023, 6.029, 22.521], [10.13, 7.771, 24.539], [7.274, 2.528, 22.528], [7.288, 1.443, 16.521], [5.508, 4.524, 14.395], [3.676, 0.39, 13.642], [2.096, 5.617, 16.569], [2.58, 1.741, 15.896], [8.615, 6.008, 15.71], [8.398, 2.566, 18.788], [5.948, 4.29, 20.156], [0.09, 4.629, 17.18], [5.812, 2.257, 18.568], [1.447, 6.152, 14.298], [5.94, 7.913, 20.256], [10.006, 0.866, 17.22], [3.798, 4.321, 16.957], [3.62, 8.424, 14.324], [0.23, 9.983, 12.82], [10.177, 9.456, 16.26]]}, "structure_after_r2SCAN": {"cell_angstrom": [10.5, 10.5, 30.0], "elements": "O O O O Si O O Si Si Si O O Si O O O O Si Si O O O O O Si Si O Si O O O O O Si Si Si O Si Si Si Si O O O O O O Si O O O O O O O O O O Si Si Si O O Si O O Si O O O Si O O O O O Hf O O Hf O O O O Hf O O O O O O O Hf O Hf O Hf O O Hf O O Hf Hf Hf Hf O Hf Hf O O Hf O O Hf O O O O O O Hf Hf O Hf O O O O O Hf Hf Hf O O Hf O Hf O O Hf O O O Ba Ba O Dy Ba Ba O O O O O O O O Ba Ba Dy", "tags": "10110100000110001001000101100101011111111000110110010101111011101001000121111222212212211111221112221112111221121212212121112112121222221221122211111111111111111", "positions_angstrom": [[4.703, 5.34, 10.243], [8.428, 9.501, 7.608], [1.092, 2.813, 9.865], [3.935, 7.832, 11.338], [6.46, 1.243, 6.131], [8.917, 9.821, 14.367], [7.334, 5.438, 5.848], [0.918, 10.482, 6.645], [5.293, 10.36, 8.376], [8.407, 6.592, 6.306], [3.147, 2.494, 6.214], [8.192, 4.548, 13.34], [7.513, 8.996, 14.043], [2.041, 4.934, 6.184], [6.105, 4.55, 8.098], [6.341, 0.931, 7.724], [4.808, 9.994, 9.908], [0.314, 2.493, 8.458], [7.405, 8.448, 8.303], [2.183, 9.913, 10.313], [0.814, 1.424, 7.368], [8.409, 8.034, 5.476], [5.873, 8.886, 7.914], [7.044, 8.549, 12.5], [0.693, 5.272, 7.052], [2.174, 4.767, 13.416], [3.539, 5.515, 12.65], [3.574, 0.929, 6.259], [9.287, 2.164, 8.851], [5.243, 2.716, 9.907], [3.861, 0.274, 7.735], [5.872, 1.755, 12.388], [2.281, 0.068, 5.747], [0.778, 9.528, 9.466], [3.566, 8.977, 10.166], [3.673, 6.166, 11.179], [7.778, 6.286, 11.296], [1.733, 7.03, 9.441], [9.097, 1.295, 10.207], [8.258, 4.818, 11.776], [5.307, 0.902, 13.728], [7.872, 6.982, 7.799], [10.147, 10.115, 5.697], [5.003, 0.852, 5.461], [5.383, 1.945, 14.946], [0.561, 8.012, 9.929], [0.218, 3.897, 7.717], [6.442, 2.328, 11.0], [1.383, 3.75, 12.358], [9.927, 5.966, 6.281], [1.153, 6.205, 8.28], [9.51, 8.288, 11.917], [7.592, 0.254, 5.471], [2.887, 3.882, 14.533], [3.555, 4.084, 8.225], [7.513, 1.168, 10.468], [3.064, 7.915, 9.01], [7.23, 3.727, 11.083], [0.305, 3.362, 11.224], [6.264, 4.364, 6.466], [8.078, 7.901, 11.398], [10.066, 10.479, 9.955], [9.735, 4.549, 11.05], [4.898, 4.13, 9.138], [9.85, 2.005, 11.513], [6.743, 2.852, 6.016], [3.355, 4.049, 6.599], [2.17, 6.023, 10.607], [0.94, 9.397, 7.849], [4.732, 4.597, 5.911], [8.635, 9.6, 5.998], [7.611, 8.489, 9.903], [5.231, 8.933, 22.311], [9.498, 8.924, 18.502], [10.997, 7.035, 16.914], [7.021, 3.821, 16.443], [10.178, 3.724, 18.511], [8.0, 0.187, 24.071], [2.702, 8.931, 22.105], [1.46, 1.933, 23.693], [7.999, 7.189, 24.083], [8.926, 5.469, 18.398], [7.999, 3.682, 24.077], [5.556, 3.687, 24.12], [5.288, 0.056, 18.779], [5.556, 7.181, 24.122], [5.235, 1.935, 22.306], [9.113, 7.149, 20.462], [9.153, 0.258, 20.448], [1.582, -0.072, 19.722], [3.524, 3.702, 20.304], [1.009, 2.281, 19.109], [6.705, 1.934, 23.7], [10.478, 8.933, 22.314], [5.685, 3.634, 17.861], [6.34, 10.186, 14.261], [7.707, 1.97, 19.994], [5.558, 0.186, 24.122], [7.951, 5.442, 22.122], [6.703, 8.933, 23.703], [1.428, 7.477, 19.92], [3.956, 7.182, 20.512], [10.392, 0.43, 18.805], [1.454, 5.434, 23.696], [2.76, 1.815, 19.91], [2.821, 8.862, 20.029], [3.256, 6.17, 18.202], [4.117, 7.183, 22.591], [6.699, 5.434, 23.703], [3.802, 1.451, 18.28], [9.079, 3.656, 20.439], [9.364, 7.185, 22.604], [1.504, 9.327, 14.792], [7.949, 8.935, 22.118], [7.536, 5.5, 19.962], [5.234, 5.436, 22.303], [10.812, 3.687, 24.124], [6.095, 5.588, 18.354], [2.753, 7.187, 24.069], [6.49, 9.014, 18.171], [10.48, 5.437, 22.31], [2.707, 5.598, 19.997], [7.805, 8.866, 19.923], [0.925, 5.125, 19.236], [4.12, 3.685, 22.588], [7.496, 7.734, 15.041], [4.533, 6.85, 16.041], [2.706, 1.936, 22.105], [6.658, 0.116, 20.251], [2.753, 3.68, 24.062], [5.006, 7.218, 17.87], [4.122, 0.184, 22.588], [9.368, 3.686, 22.603], [10.813, 0.185, 24.122], [10.482, 1.937, 22.31], [1.458, 8.931, 23.695], [4.023, 0.148, 20.479], [9.37, 0.185, 22.6], [2.753, 0.182, 24.059], [3.91, 8.991, 18.327], [10.362, 6.97, 18.815], [2.704, 5.44, 22.109], [10.811, 7.182, 24.127], [7.955, 1.939, 22.116], [7.873, 1.452, 15.943], [5.504, 4.5, 14.482], [3.857, 0.303, 13.476], [2.28, 5.3, 16.375], [2.674, 1.642, 15.862], [9.049, 5.575, 15.486], [9.003, 1.976, 18.387], [6.554, 3.638, 19.883], [0.462, 3.96, 16.705], [6.421, 1.647, 18.186], [1.39, 5.92, 14.197], [6.666, 7.299, 20.128], [10.662, 0.374, 16.858], [4.006, 3.912, 16.912], [3.726, 8.341, 14.162], [0.427, 10.102, 12.718], [10.353, 8.976, 15.98]]}, "notes_on_the_results": {"known_limit": "Where our DFT code holds a lanthanide's 4f shell in the core, it uses pslibrary's PAW files with an added f projector. That projector was set by agreement with VASP, so a repeat in VASP isn't wholly independent. "}, "run_times": ["melt and quench of 2 cells with the learned potential PET-MAD, 64 runs (161 atoms): 2,192 to 5,043 s each on 4 vCPUs (AMD EPYC, Intel Xeon).", "r²SCAN relaxation in our DFT code, 128 runs (161 atoms): 113 to 1,314 s each on 16 vCPUs (AMD EPYC, Intel Xeon).", "HSE06 single point in our DFT code, 4 runs (161 atoms): 537 to 1,134 s each on 16 vCPUs (AMD EPYC, Intel Xeon)."]}